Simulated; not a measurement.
{"formula": "BiSI", "space_group": "Pnma", "property": "the gap and the moments in a hybrid functional", "method": {"name": "a hybrid functional, starting from the crystal as relaxed in r²SCAN+rVV10", "program": "dft", "settings": {"hybrid": "B3LYP"}, "run_in": "B3LYP", "as_run": ["The DFT code calculated the crystal as relaxed in r²SCAN+rVV10, with no atom moved, in B3LYP, which has 20% exact exchange at every range, with parameters fitted to molecules."], "in_general": "Bands and any moments are made self-consistent in the hybrid from the ground state's magnetic order, with atoms held and without spin–orbit coupling. The less a crystal screens, the more exact exchange it needs. In our tests against 125 nonmagnetic solids' measured gaps, HSE06 was mostly nearer where PBE0 gave under 5 eV, which averaged 0.5 too wide. PBE0 was nearer above. Beyond 6.5 eV both fell short. The DFT code gives the levels and the moments, and our own scripts find the band edges among them.", "caveats": ["Spin–orbit coupling, which is left out, may narrow this gap. In our tests on 266 insulators with bismuth, pooled over methods from PBE and r²SCAN to hybrids and G₀W₀, it took 0.45 eV off the gap in the median, and up to 1.7."]}, "notes": ["The DFT code calculated the crystal as relaxed in r²SCAN+rVV10, with no atom moved, in B3LYP, which has 20% exact exchange at every range, with parameters fitted to molecules."], "structure": {"cell": {"a": 8.578, "b": 4.174, "c": 10.357}, "sites": [["Bi", "4c", 0.1298, 0.25, 0.1232], ["S", "4c", 0.3409, 0.25, 0.4521], ["I", "4c", 0.5094, 0.25, 0.8287]], "relaxed_in": "r²SCAN+rVV10", "starting_structure": "a measured one from the Crystallography Open Database"}, "values": {"band_gap_by_B3LYP_in_eV": 2.84}, "notes_on_the_results": {"notes": ["Band gap (B3LYP): 2.84 eV, indirect, from a point near k = (0, 0, 0.41) to a point near k = (0.25, 0, 0.42). At their nearest, the two edges' k-points lie 0.18 Å⁻¹ apart. The least direct gap is 2.87 eV, at a point near k = (0.21, 0, 0.4). Spin–orbit coupling, which is left out, may narrow this gap. In our tests on 266 insulators with bismuth, pooled over methods from PBE and r²SCAN to hybrids and G₀W₀, it took 0.45 eV off the gap in the median, and up to 1.7. r²SCAN+rVV10's own gap is 2.07 eV, and its least direct gap is 2.09 eV. Here k is in the reciprocal axes of the conventional cell."]}, "run_times": {"this_calculation": ["B3LYP single point with band energies (12 atoms, 32 k-points, bands at 6 k-points): 38 s on 16 vCPUs (AMD EPYC)."]}}